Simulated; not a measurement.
{"property": "hyperfine couplings of a paramagnetic defect, as ESR and ENDOR would see them", "host": "monoclinic ZrO₂", "formula": "ZrO2", "defect": "Ru on a site of Zr", "symbol": "Ru_Zr", "charge": -3, "spin_S": "1/2", "method": "Every coupling is calculated by DFT, and not measured, in the plane-wave PAW program VASP 6.6.1 (a patched build), with the tensors as in Szász, Hornos, Marsman and Gali (Phys. Rev. B 88, 075202). Each is under its method's name: the screened hybrid HSE06; DD-PBE0, an unscreened hybrid with a share of 1/ε∞ = 0.206 of exact exchange (with ε∞ from r²SCAN in our DFT code); the meta-GGA r²SCAN; or the GGA PBEsol. With less exact exchange a trapped carrier tends to spread further. The cell has 144 sites, on r²SCAN's lattice from our DFT code, with the Γ point alone, a cutoff of 400 eV and the PAW files O, Ru_sv_GW and Zr_sv_GW. The starting structure and the spin came from an earlier search over sites, shapes and spins, in r²SCAN and HSE06 in our DFT code. HSE06 relaxed it at that spin, aiming at forces under 0.05 eV/Å. Each method was then made self-consistent at that one structure and spin, from HSE06's orbitals. The contact term includes VASP's perturbative term for the core's polarisation at O and Ru, which VASP finds with a GGA's potential in every method. It leaves out the frozen core's polarisation at Zr. The calculation is scalar-relativistic, with no spin–orbit coupling, and so has no g shift and no orbital term. It has no vibrations either. Nuclear spins, moments and abundances are from EasySpin's table, after Stone (IAEA INDC(NDS)-0658 and 0650).", "lab_check": "For transition-metal guests' own nuclei, the method missed its check against 28 measured couplings: HSE06's median error in a coupling's size was 39%, with 8 within 30%. DD-PBE0's was 39%, r²SCAN's 51% and PBEsol's 48%. Even the 16 d³ and d⁵ ions of V to Fe, which have little orbital moment, were all too small in size in HSE06, by 30 to 57%. The 5 d⁷ and d⁸ ions of Co, Ni and Cu, whose orbital term is left out, were all too large, by 15 to 216%. For nuclei other than transition-metal guests' own, the method passed its check against 73 measured couplings of 45 centres: HSE06's median error in a coupling's size was 7%, with 65 within 30%. DD-PBE0's was 7%, r²SCAN's 10% and PBEsol's 19%. HSE06's median error in 16 measured quadrupole couplings' sizes was 8%, and 58 of 71 centres had the point group of their source's model. Signs weren't checked, and many of the measured values were read from abstracts or from others' tables. Another 8 measured centres have no finished calculation.", "known_error": "In tests in HSE06 on a few centres, the largest coupling of the atom with the most spin changed by up to 7% in a cell twice as large (5 centres, in SiC, AlN, Si₃N₄ and HfO₂), by up to 3% with a higher cutoff and finer grids (9 centres), and by under 1% when relaxed further (10). In the first two of those tests, weaker couplings changed by up to 11% and 6%. All of those were at the Γ point. For five more centres in smaller cells of InGaZnO₄, In₂O₃ and ZnO, three of them at a mean-value point, the higher cutoff and finer grids changed none by over 4%. In narrower gaps the spin reaches further, and the errors are larger: for Se⁺ in Si, in PBEsol, 512 sites on a mesh changed the nearest Si's coupling by about 20%, and a weaker one by over a factor of two. Each PAW file was tested on a few small radicals or free ions, against all-electron X2C in PySCF in the same functional, with the coupling's operator by our own code. Each isotope below has VASP's error in a for the worst test with s-like spin, and for the worst with pure p or d spin, whose a comes from polarisation alone, where there was such a test. Those errors are percentages of the all-electron HSE06 value, and a positive one lies on the side away from zero. With p or d spin, much of r²SCAN's and PBEsol's difference from HSE06 in a is this error in the core's treatment, so b and the atoms' spins compare the functionals more fairly. The field gradients weren't tested in that way. Quadrupole couplings of B, Zn, Ga, Ge and In may be somewhat off. Searching 47 defects again, with three times the random moves, found a state that was over 0.1 eV lower at 5 of their 154 stable charges (3%), all in oxides.", "definitions": "Couplings are for H = S·A·I, with the state's whole spin S, and include the sign of the isotope's magnetic moment. The isotropic part a is the contact term. The axial part b is half of the dipolar principal value of largest size, so an axial tensor has a + 2b along its axis and a − b across it. At g = 2, 28.0 MHz splits a line by 1 mT. Vzz is the electric field gradient's principal value of largest size, and η is |Vxx − Vyy|/|Vzz|. In the methods other than HSE06, b and Vzz are from the principal values whose axes lie nearest to HSE06's. An atom's spin is the net spin, in electrons, of all the space that is nearer to it than to any other atom, so a vacancy's is shared among its neighbours. The parts by angular momentum are those within its PAW sphere, which misses much of a diffuse orbital and can take in some of a neighbour's. Places are in Å from the defect's middle. They and the axes are in the Cartesian frame of the primitive cell below. A small v is a vacancy.", "notes": ["In the search this charge was never the lowest, at any Fermi level in the gap, so it would be seen only out of equilibrium, as after light or irradiation.", "Spin lies in the d shell of Ru. Except in high-spin d⁵ and octahedral d³, the missing orbital term can change its couplings by up to a factor of three, or even their sign.", "The quadrupole coupling of Ru may be somewhat off, through its PAW file.", "A small a of Zr is rough, and wasn't used in finding the point group. The couplings were calculated with VASP's fine grid doubled. "], "structure_in_HSE06": {"in_words": "One Ru lies 0.89 Å from a 7-fold site of Zr, with 4 O at 1.98 to 2.13 Å and 2 Zr at 2.68 to 2.79 Å.", "atoms_as_element_x_y_z_spin": ["Ru 0.00 0.00 0.00 0.93", "O -1.59 -0.61 1.02 0.06", "O 1.72 -0.36 -1.07 0.04", "O -0.95 0.16 -1.83 -0.01", "O 0.98 -0.25 1.87 0.00", "Zr 1.98 -1.72 0.55 -0.03", "Zr 0.26 -1.32 -2.44 -0.02", "O -2.02 2.06 -0.22 0.00", "O 1.06 2.54 -1.16 0.03"]}, "spin_on_all_atoms_by_element": {"HSE06": {"O": 0.12, "Ru": 0.93, "Zr": -0.05}, "DD-PBE0": {"O": 0.12, "Ru": 0.92, "Zr": -0.04}, "r²SCAN": {"O": 0.13, "Ru": 0.91, "Zr": -0.04}, "PBEsol": {"O": 0.17, "Ru": 0.86, "Zr": -0.03}}, "isotopes": {"¹⁰¹Ru": {"I": "5/2", "γ/2π_MHz/T": -2.195, "Q_barn": 0.46, "natural_abundance_percent": 17.06, "tests_on_radicals": {"with pure d spin": {"all_electron_a_in_HSE06_MHz": 149, "VASP's_error_percent": {"HSE06": 1, "r²SCAN": 4, "PBEsol": 0}}}}, "¹⁷O": {"I": "5/2", "γ/2π_MHz/T": -5.774, "Q_barn": -0.0256, "natural_abundance_percent": 0.038, "tests_on_radicals": {"with s-like spin": {"all_electron_a_in_HSE06_MHz": -275, "VASP's_error_percent": {"HSE06": 3, "r²SCAN": 15, "PBEsol": 6}}, "with pure p spin": {"all_electron_a_in_HSE06_MHz": -58.8, "VASP's_error_percent": {"HSE06": 5, "r²SCAN": 69, "PBEsol": 19}}, "VASP's_error_in_b_in_HSE06_percent": 2}}, "⁹¹Zr": {"I": "5/2", "γ/2π_MHz/T": -3.975, "Q_barn": -0.176, "natural_abundance_percent": 11.22, "tests_on_radicals": {"with pure d spin": {"all_electron_a_in_HSE06_MHz": 241, "VASP's_error_percent": {"HSE06": 16, "r²SCAN": 58}}, "with s-like spin": {"all_electron_a_in_HSE06_MHz": -255, "VASP's_error_percent": {"HSE06": -12, "r²SCAN": -9, "PBEsol": -10}}, "VASP's_error_in_b_in_HSE06_percent": 0}}}, "about_the_shells": "No symmetry was imposed on the runs. The approximate point group has those of the crystal's operations that keep the nearby atoms within 0.07 Å (0.2 Å in a flexible network, if its bonds match), and the main spins and their couplings within 15%, in HSE06 or on a mesh if one was run. Spins and tensors are averaged over it, since the supercell and its k-point often have less symmetry than the defect. Where they split like nuclei by more than that, the group found is too low. A shell is the nuclei of one element that lie about as far from the defect's middle and whose principal values match within about 5% of the largest, by symmetry or by chance. Its values are their mean, and its place, neighbours and axis are those of one of them. Only the defect's own atoms, those with the most spin and the most strongly coupled are given, and none that lies nearly as close to the defect's image in the next cell. The values are for one frozen structure, whose spin can be gathered on fewer atoms than ESR finds. A real centre that hops or tunnels between like distortions shows their average, and one on another of the host's sites may differ.", "approximate_point_group": "C1", "shells": [{"nucleus": "¹⁰¹Ru", "count": 1, "role": "the defect's own and the one with the most spin in HSE06", "place_Å": "0.00 0.00 0.00", "neighbours": "4 O at 1.98 to 2.13 Å and 2 Zr at 2.68 to 2.79 Å", "spin_on_each_atom": {"HSE06": 0.928, "DD-PBE0": 0.92, "r²SCAN": 0.907, "PBEsol": 0.856}, "spin_in_its_sphere_in_HSE06": {"s": 0.007, "p": 0.003, "d": 0.84}, "isotropic_a_MHz": {"HSE06": 42.8, "DD-PBE0": 42.5, "r²SCAN": 52.4, "PBEsol": 15.3}, "core's_part_of_a_in_HSE06_MHz": 21.7, "axial_b_MHz": {"HSE06": 33.1, "DD-PBE0": 33.1, "r²SCAN": 29.0, "PBEsol": 32.6}, "principal_values_in_HSE06_MHz": [109, 20.9, -1.44], "axis_of_b_in_HSE06": "0.54 -0.04 0.84", "quadrupole_coupling_eQVzz/h_MHz": {"HSE06": 128, "DD-PBE0": 124, "r²SCAN": 124, "PBEsol": 98.3}, "η_in_HSE06": 0.5}, {"nucleus": "¹⁷O", "count": 1, "place_Å": "1.06 2.54 -1.16", "from_the_nearest_atom_with_the_most_spin_Å": 2.99, "neighbours": "3 Zr at 2.07 to 2.16 Å", "spin_on_each_atom": {"HSE06": 0.027, "DD-PBE0": 0.028, "r²SCAN": 0.029, "PBEsol": 0.034}, "spin_in_its_sphere_in_HSE06": {"s": 0.002, "p": 0.015}, "isotropic_a_MHz": {"HSE06": -17.9, "DD-PBE0": -18.1, "r²SCAN": -20.5, "PBEsol": -19.1}, "core's_part_of_a_in_HSE06_MHz": 2.27, "axial_b_MHz": {"HSE06": -3.24, "DD-PBE0": -3.34, "r²SCAN": -3.71, "PBEsol": -4.0}, "principal_values_in_HSE06_MHz": [-24.4, -14.7, -14.6], "axis_of_b_in_HSE06": "0.31 0.88 -0.35", "quadrupole_coupling_eQVzz/h_MHz": {"HSE06": -0.42, "DD-PBE0": -0.45, "r²SCAN": -0.55, "PBEsol": -0.57}, "η_in_HSE06": 0.25}, {"nucleus": "¹⁷O", "count": 1, "place_Å": "1.72 -0.36 -1.07", "from_the_nearest_atom_with_the_most_spin_Å": 2.06, "neighbours": "1 Ru at 2.06 Å and 3 Zr at 2.10 to 2.22 Å", "spin_on_each_atom": {"HSE06": 0.037, "DD-PBE0": 0.038, "r²SCAN": 0.042, "PBEsol": 0.049}, "spin_in_its_sphere_in_HSE06": {"s": 0.001, "p": 0.022}, "isotropic_a_MHz": {"HSE06": -9.78, "DD-PBE0": -9.49, "r²SCAN": -12.6, "PBEsol": -7.39}, "core's_part_of_a_in_HSE06_MHz": 4.01, "axial_b_MHz": {"HSE06": -6.39, "DD-PBE0": -6.56, "r²SCAN": -7.4, "PBEsol": -7.63}, "principal_values_in_HSE06_MHz": [-22.6, -4.12, -2.64], "axis_of_b_in_HSE06": "0.78 0.47 -0.43", "quadrupole_coupling_eQVzz/h_MHz": {"HSE06": -2.37, "DD-PBE0": -2.43, "r²SCAN": -2.54, "PBEsol": -2.77}, "η_in_HSE06": 0.38}, {"nucleus": "¹⁷O", "count": 1, "place_Å": "-1.59 -0.61 1.02", "from_the_nearest_atom_with_the_most_spin_Å": 1.98, "neighbours": "1 Ru at 1.98 Å and 2 Zr at 1.98 to 2.08 Å", "spin_on_each_atom": {"HSE06": 0.06, "DD-PBE0": 0.062, "r²SCAN": 0.064, "PBEsol": 0.077}, "spin_in_its_sphere_in_HSE06": {"p": 0.034}, "isotropic_a_MHz": {"HSE06": -1.62, "DD-PBE0": -1.57, "r²SCAN": -6.34, "PBEsol": -0.76}, "core's_part_of_a_in_HSE06_MHz": 6.2, "axial_b_MHz": {"HSE06": -9.23, "DD-PBE0": -9.45, "r²SCAN": -10.2, "PBEsol": -11.0}, "principal_values_in_HSE06_MHz": [-20.1, 8.42, 6.79], "axis_of_b_in_HSE06": "-0.55 0.70 0.46", "quadrupole_coupling_eQVzz/h_MHz": {"HSE06": -2.11, "DD-PBE0": -2.13, "r²SCAN": -2.14, "PBEsol": -2.33}, "η_in_HSE06": 0.42}, {"nucleus": "⁹¹Zr", "count": 1, "place_Å": "-3.13 -1.78 0.59", "from_the_nearest_atom_with_the_most_spin_Å": 3.65, "neighbours": "7 O at 1.98 to 2.30 Å", "spin_on_each_atom": {"HSE06": 0.007, "DD-PBE0": 0.008, "r²SCAN": 0.009, "PBEsol": 0.014}, "spin_in_its_sphere_in_HSE06": {"d": 0.006}, "isotropic_a_MHz": {"HSE06": 2.5, "DD-PBE0": 2.69, "r²SCAN": 2.57, "PBEsol": 2.93}, "axial_b_MHz": {"HSE06": -0.43, "DD-PBE0": -0.46, "r²SCAN": -0.5, "PBEsol": -0.69}, "principal_values_in_HSE06_MHz": [3.3, 2.56, 1.63], "quadrupole_coupling_eQVzz/h_MHz": {"HSE06": -35.1, "DD-PBE0": -35.0, "r²SCAN": -34.4, "PBEsol": -34.4}, "η_in_HSE06": 0.98}, {"nucleus": "¹⁷O", "count": 1, "place_Å": "-2.02 2.06 -0.22", "from_the_nearest_atom_with_the_most_spin_Å": 2.89, "neighbours": "2 Zr at 1.92 to 2.00 Å", "spin_on_each_atom": {"HSE06": 0.004, "DD-PBE0": 0.004, "r²SCAN": 0.004, "PBEsol": 0.004}, "spin_in_its_sphere_in_HSE06": {"p": 0.001}, "isotropic_a_MHz": {"HSE06": -1.98, "DD-PBE0": -1.95, "r²SCAN": -2.3, "PBEsol": -1.67}, "core's_part_of_a_in_HSE06_MHz": 0.17, "axial_b_MHz": {"HSE06": -0.63, "DD-PBE0": -0.63, "r²SCAN": -0.64, "PBEsol": -0.61}, "principal_values_in_HSE06_MHz": [-3.25, -1.43, -1.27], "axis_of_b_in_HSE06": "0.70 -0.69 0.18", "quadrupole_coupling_eQVzz/h_MHz": {"HSE06": 1.29, "DD-PBE0": 1.28, "r²SCAN": 1.27, "PBEsol": 1.16}, "η_in_HSE06": 1.0}, {"nucleus": "⁹¹Zr", "count": 1, "place_Å": "1.98 -1.72 0.55", "from_the_nearest_atom_with_the_most_spin_Å": 2.68, "neighbours": "7 O at 2.12 to 2.30 Å and 1 Ru at 2.68 Å", "spin_on_each_atom": {"HSE06": -0.03, "DD-PBE0": -0.029, "r²SCAN": -0.026, "PBEsol": -0.023}, "spin_in_its_sphere_in_HSE06": {"s": -0.003, "d": -0.021}, "isotropic_a_MHz": {"HSE06": 0.8, "DD-PBE0": 0.01, "r²SCAN": 1.32, "PBEsol": 1.83}, "axial_b_MHz": {"HSE06": 1.2, "DD-PBE0": 1.15, "r²SCAN": 0.95, "PBEsol": 0.93}, "principal_values_in_HSE06_MHz": [3.21, -0.71, -0.09], "axis_of_b_in_HSE06": "0.95 -0.29 0.15", "quadrupole_coupling_eQVzz/h_MHz": {"HSE06": 20.1, "DD-PBE0": 20.4, "r²SCAN": 19.3, "PBEsol": 21.2}, "η_in_HSE06": 0.88}, {"nucleus": "⁹¹Zr", "count": 1, "place_Å": "0.26 -1.32 -2.44", "from_the_nearest_atom_with_the_most_spin_Å": 2.79, "neighbours": "7 O at 2.01 to 2.30 Å and 1 Ru at 2.79 Å", "spin_on_each_atom": {"HSE06": -0.022, "DD-PBE0": -0.022, "r²SCAN": -0.02, "PBEsol": -0.018}, "spin_in_its_sphere_in_HSE06": {"s": -0.002, "d": -0.015}, "isotropic_a_MHz": {"HSE06": 1.59, "DD-PBE0": 1.83, "r²SCAN": 2.0, "PBEsol": 1.65}, "axial_b_MHz": {"HSE06": 0.71, "DD-PBE0": 0.7, "r²SCAN": 0.57, "PBEsol": 0.66}, "principal_values_in_HSE06_MHz": [3.02, 1.5, 0.27], "quadrupole_coupling_eQVzz/h_MHz": {"HSE06": -19.0, "DD-PBE0": -18.7, "r²SCAN": -18.5, "PBEsol": -17.0}, "η_in_HSE06": 0.69}], "agreement_between_methods": {"about": "Each is against HSE06. The overlap is 1 − Σ|s − s′|/Σ(|s| + |s′|) over all atoms, and is 1 where their spins are the same. The counts and the mean are over the shells above that have a principal value of 5 MHz or more in HSE06, and the mean is of the changes' sizes, in the principal value whose axis lies nearest to that of HSE06's largest. DD-PBE0 has nearly HSE06's share of exact exchange in this host, so their agreement is little test.", "DD-PBE0": {"overlap_of_the_atoms'_spins": 0.99, "shells_with_the_same_sign_of_a": "4 of 4", "same_strongest_shell": true, "mean_change_in_the_largest_principal_value_percent": 1}, "r²SCAN": {"overlap_of_the_atoms'_spins": 0.98, "shells_with_the_same_sign_of_a": "4 of 4", "same_strongest_shell": true, "mean_change_in_the_largest_principal_value_percent": 17}, "PBEsol": {"overlap_of_the_atoms'_spins": 0.93, "shells_with_the_same_sign_of_a": "4 of 4", "same_strongest_shell": true, "mean_change_in_the_largest_principal_value_percent": 13}}, "host_crystal": {"space_group": "P2_1/c", "primitive_cell_Å": ["5.1534 0.0000 -0.0098", "0.0000 5.2249 0.0000", "-0.8617 0.0000 5.2606"], "supercell_matrix": [[-1, -2, -1], [1, -2, 1], [-2, 1, 1]], "nearest_image_Å": 12.5}, "run_times": ["a rough start in PBEsol or PBEsol+U, an HSE06 relaxation, and the couplings in HSE06 and then in the three other methods, in VASP (144 atoms): 13,444 s on 16 vCPUs (Intel Xeon)."]}